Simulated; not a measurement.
{"formula": "Sc4C3", "space_group": "I-43d", "property": "point defect", "of": {"defect": "Mg on Sc's site"}, "method": {"name": "r²SCAN supercell at one k-point, searched from several starting structures in PBEsol, corrected for its size, and set against HSE06's band edges", "program": "VASP 6.6.1, with our DFT code for the band edges and the permittivity, and pydefect 0.10.1 for the correction", "known_error": "Twenty-four acceptors' levels were 0.26 eV from measured ones on average, and mostly too deep; formation energies were 0.5 eV off for Schottky and Frenkel pairs, nearly all in halides, and a like calculation of neutral oxygen vacancies was 0.8 eV off."}, "notes": ["Charges from +1 to −1 were calculated, in a supercell of 56 atoms whose images lie 10.2 Å apart. There, at one mean-value k-point, away from Γ, VASP relaxed eight defect structures with PBEsol, and then, with r²SCAN, the best at each charge that the defect held. A relaxation stops, often at its first step in the second functional, once it is predicted to gain under 4 meV more in the first or 8 meV in the second, and that gain is counted. One that runs out of steps may have up to 50 meV left. The size correction (after Kumagai and Oba) uses a static permittivity of 52.", "Only the nearest neighbours are listed, so longer bonds may be left out.", "The remaining notes are on the crystal's structure and ground state.", "In an intermetallic compound, boride, carbide or silicide of a transition metal, the gap in r²SCAN can be too wide as well as too narrow."], "caution": "Some of these results are doubtful; see the notes after them.", "values": {"host_band_gap_eV": 1.01, "stable_charges": [0, -1], "transition_levels": [{"charges": "0/-1", "above_valence_band_eV": 0.0, "below_conduction_band_eV": 1.01, "kind": "shallow acceptor"}], "formation_energy_with_fermi_level_at_valence_band_top_eV": {"0": 1.02, "-1": 1.02}, "formation_energy_with_fermi_level_in_mid_gap_eV": 0.52, "growth_for_these_energies": {"favours_the_defect": "most", "chemical_potentials_from_elements_at_0_K_eV": {"Mg": 0.0, "Sc": -0.9}, "in_equilibrium_with": ["elemental Mg", "solid Sc₁₅C₁₉ from the Materials Project"]}}, "structure": {"cell": {"a": 7.203}, "sites": [["Sc", "16c", 0.0491, 0.0491, 0.0491], ["C", "12a", 0.375, 0, 0.25]], "relaxed_in": "r²SCAN", "starting_structure": "a calculated one from the Materials Project"}, "ground_state": {"method": "r²SCAN", "program": "our DFT code", "energy_above_hull_meV_per_atom": 0, "magnetic_order": "none"}, "notes_on_the_results": {"notes": ["Aligned by the mean electrostatic potential, HSE06's valence-band top lies 0.16 eV below r²SCAN's, and its conduction-band bottom 0.27 eV above r²SCAN's, whose gap is 0.58 eV with the supercell's settings. Unless it is said below, a deep level stays put while those edges move, so its depth changes by that edge's shift.", "The level (0/−1) is shallow: no deeper state of its hole was found by a search that began in PBEsol, and a hydrogen-like model with a calculated band mass of 0.27 free-electron masses binds it by under 0.01 eV.", "At a charge of −1, it has 3 C at 2.27 Å, where Sc had 3 C at 2.25 Å.", "With the Fermi level at the valence-band top, the formation energy is 3.30 eV at a charge of +1. By these runs that charge is never stable, and in a larger cell the defect may not keep it."]}, "run_times": {"this_property": ["Our DFT code, r²SCAN single point (14 atoms, 4×4×4 k-mesh): 8 s on 4 vCPUs (AMD EPYC).", "Our DFT code, HSE06 single point with band energies (14 atoms, 5×5×5 k-mesh, bands at 2 k-points): 63 s on 16 vCPUs (AMD EPYC).", "Our DFT code, r²SCAN single point with band energies (14 atoms, 5×5×5 k-mesh, bands at 4 k-points): 8 s on 4 vCPUs (AMD EPYC).", "Our DFT code, r²SCAN DFPT Γ-point phonons, permittivity and Born charges with their ground state (14 atoms, 6×6×6 k-mesh, 10×10×10 k-mesh for the density and further k-points of its own for the field's response): 57 s on 16 vCPUs (AMD EPYC).", "pydefect, finite-size charge corrections, 7 runs: 2 s each on 4 vCPUs (AMD EPYC), summing to 14 s.", "Its runs, timed or not, include those on the perfect crystal, and any on an element, but not those behind its hull of competing phases."]}}